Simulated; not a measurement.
{"formula": "SrRh5As2", "space_group": "Immm", "property": "surface energy and work function", "of": {"face": "(1 0 0)", "termination": "SrRh5As2, with SrRh5As2 at 1.98 Å beneath it as cut"}, "method": {"name": "r²SCAN on a slab", "program": "dft", "known_error": "In our r²SCAN tests, work functions were 0.2 eV too low on average and up to 0.7 (37 faces of 16 crystals), and five elements' mean surface energies within 21% of measurement; compounds' are untested."}, "notes": ["The surface stress is rough: in our test on one face of a metal, it went from 0.8 to 1.9 N/m with the mesh and the thickness.", "The cut breaks 17.6 Rh–Rh (2.81 to 2.88 Å), 11.8 Rh–As (2.56 Å) and 5.9 Sr–As (3.19 Å) bonds per nm², for the two new faces together.", "The slab is bare and stoichiometric. A learned potential (PET-OMat) chose its cut and starting positions, from which r²SCAN relaxed it. A reconstruction may have been missed, and no other thickness was tried."], "values": {"surface_energy_J_per_m2": 1.45, "work_function_eV": 4.1, "tensile_surface_stress_averaged_over_directions_N_per_m": 1.8, "outer_atoms_move_out_from_slab_middle_A": {"As": 0.03, "Sr": 0.11, "Rh": -0.15}}, "structure": {"cell": {"a": 3.958, "b": 7.006, "c": 9.711}, "sites": [["Sr", "2a", 0, 0, 0], ["Rh", "2d", 0.5, 0, 0.5], ["Rh", "8l", 0, 0.1932, 0.3499], ["As", "4j", 0.5, 0, 0.2576]], "relaxed_in": "r²SCAN", "starting_structure": "a calculated one from the Alexandria database", "slab": {"atoms": 48, "thickness_A": 11.9, "surface_cell": {"a": 7.01, "b": 9.71, "gamma": 90.0}}}, "ground_state": {"method": "r²SCAN", "program": "dft", "energy_above_hull_meV_per_atom": 28, "magnetic_order": "none"}, "run_times": {"this_property": ["The learned potential PET-OMat, first guess at the structure, which DFT may not use (8 atoms): 10 s on 4 vCPUs (AMD EPYC).", "The learned potential PET-OMat, screening and relaxations of candidate slabs, 3 runs (at most 112 atoms): from 29 s (1 face) to 4.3 min (14 faces) on 16 vCPUs (AMD EPYC), summing to 5.9 min.", "r²SCAN relaxation in a fixed cell, 4 runs (cell with vacuum): from 75 s (24 atoms, 60 k-points, 6 steps) to 1.7 min (48 atoms, 30 k-points, 6 steps) on 16 vCPUs, summing to 6.1 min.", "r²SCAN single point, 8 runs: from 29 s (8 atoms, 1,664 k-points) to 2.6 min (48 atoms, 63 k-points, cell with vacuum) on 16 vCPUs (Intel Xeon), summing to 12 min.", "Together these used 6.3 vCPU-hours.", "These runs were for 4 cuts of its faces together."]}}